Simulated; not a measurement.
{"formula": "Ba2InSb2", "space_group": "Cmc2_1", "property": "Bader charges", "method": {"name": "r²SCAN+rVV10, with Bader's analysis of the density", "program": "our DFT code", "known_error": "In our tests on over 100 crystals, our DFT code's and VASP's mean charges of an element differed by 0.01 e in the median, and by about 0.3 e at most, in perchlorates, where our DFT code's match a calculation with all the electrons."}, "notes": ["Sites are numbered by element in the order of the structure's list, and are given only where an element's atoms differ by 0.05 e or more.", "A Bader charge is not an oxidation state: in a salt it's usually smaller, and in an alloy it also counts how the atoms share the space.", "Our own script averages the atoms' charges, and gives any maximum of the density on a bond between two like atoms of a non-metal or metalloid to those atoms.", "Electrons between the atoms, as in an electride, count as an atom's unless the density has a maximum there.", "The values leave out spin–orbit coupling."], "structure": {"cell": {"a": 4.783, "b": 17.908, "c": 9.274}, "sites": [["Ba", "4a", 0, 0.0375, 0], ["Ba", "4a", 0, 0.1981, 0.3616], ["In", "4a", 0, 0.408, 0.145], ["Sb", "4a", 0, 0.1758, 0.7361], ["Sb", "4a", 0, 0.4451, 0.786]], "relaxed_in": "r²SCAN+rVV10", "starting_structure": "a calculated one from the Alexandria database"}, "values": {"mean_charges_e": {"Ba": 1.29, "In": 0.09, "Sb": -1.34}, "charges_of_unlike_sites_e": {"Sb1": -1.29, "Sb2": -1.38}, "mean_basin_volumes_Å3": {"Ba": 32.2, "In": 29.9, "Sb": 52.2}}, "ground_state": {"method": "r²SCAN+rVV10", "program": "our DFT code", "energy_above_hull_meV_per_atom": 85, "magnetic_order": "none"}, "run_times": {"this_property": ["Our DFT code, r²SCAN+rVV10 single point with Bader charges (10 atoms, 270 k-points): 26 s on 16 vCPUs (AMD EPYC)."]}}